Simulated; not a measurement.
{"formula": "RbK2GeF8", "space_group": "P2/m", "property": "orbital make-up of the electronic states", "method": {"name": "r²SCAN, with Löwdin's projections of the states", "program": "our DFT code", "known_error": "In our tests on 61 crystals, our DFT code and VASP agreed within 0.05 eV on a centre and 1 point on a share nine times in ten, but another choice of orbitals often changes a share by 10 to 60% of itself, and typically moves a centre by 0.1 eV, or by 0.3 for an early metal's d and 0.7 for a metal's p."}, "notes": ["Our DFT code projects the states on free atoms' orbitals, made orthogonal by Löwdin's method, and our own script averages over energy, so counts and shares are approximate.", "A shell's centre is the mean energy of the middle 80% of its filled states, over all its element's atoms, and its marks are the means around their 10% and 90% points. Its count includes its share of the bonds, so a formally empty shell has one too.", "What a shell has below the lowest energy that is counted, as in the 2s bands of N, O and F, is left out, so its count can be short.", "Energies are from the valence-band top, and states are counted down to −12 eV, or −17 for Rb 4p, K 3p and Ge 4s. A shell may have gaps between its marks, so its centre is a mean and needn't be a level. Weight in a distant band can pull a mark far out, and the centre too.", "The shares of the highest filled and the lowest empty state are means over any states that are degenerate with them. Those within 0.3 eV can differ, since a flatter band nearby can outweigh that state.", "The rest of the states lies in shells that aren't named, such as most elements' outer s, or in no orbital, as between the atoms. Most metals' empty p shells aren't projected on, so their neighbours' counts and shares take in part of that weight.", "These states are calculated without spin–orbit coupling, which would split Rb 4p.", "The remaining notes are on the crystal's structure and ground state.", "Where the moments lie on non-metals, the gap in r²SCAN can be far narrower than a hybrid functional's.", "r²SCAN can choose the wrong magnetic order, or give one to a crystal that really has none."], "structure": {"cell": {"a": 4.755, "b": 5.537, "c": 7.595, "beta": 106.83}, "sites": [["Rb", "1a", 0, 0, 0], ["K", "2n", 0.402, 0.5, 0.7001], ["Ge", "1c", 0, 0, 0.5], ["F", "2m", 0.3127, 0, 0.7056], ["F", "2n", 0.1966, 0.5, 0.9857], ["F", "4o", 0.1639, 0.2322, 0.3953]], "relaxed_in": "r²SCAN", "starting_structure": "a calculated one from the Alexandria database"}, "values": {"filled_shells": {"Rb 4p": {"electrons_per_atom": 6.0, "centre_eV": -6.73, "lower_mark_eV": -6.8, "upper_mark_eV": -6.6}, "K 3p": {"electrons_per_atom": 6.0, "centre_eV": -9.14, "lower_mark_eV": -9.3, "upper_mark_eV": -9.0}, "Ge 4s": {"electrons_per_atom": 0.5, "centre_eV": -6.32, "lower_mark_eV": -6.5, "upper_mark_eV": -6.3}, "Ge 4p": {"electrons_per_atom": 0.7, "centre_eV": -3.6, "lower_mark_eV": -3.8, "upper_mark_eV": -3.1}, "F 2p": {"electrons_per_atom": 5.6, "centre_eV": -1.38, "lower_mark_eV": -3.7, "upper_mark_eV": -0.3}}, "shares_within_0.3_eV_of_the_valence_band_top_percent": {"F 2p": 99, "the rest": 1}, "shares_within_0.3_eV_of_the_conduction_band_bottom_percent": {"F 2p": 97, "the rest": 3}, "shares_of_the_highest_filled_state_percent": {"F 2p": 99, "the rest": 1}, "shares_of_the_lowest_empty_state_percent": {"F 2p": 97, "the rest": 3}}, "ground_state": {"method": "r²SCAN", "program": "our DFT code", "energy_above_hull_meV_per_atom": 17, "magnetic_order": "antiferromagnetic"}, "notes_on_the_results": {"notes": ["The highest energy at which Rb 4p holds most of the states is −6.57 eV, and the next band begins 0.15 eV above that. The highest energy at which K 3p holds most of the states is −8.97 eV, and the next band begins 2.10 eV above that."]}, "run_times": {"this_property": ["Our DFT code, r²SCAN single point with density of states (24 atoms, 60 k-points, 480-point k-mesh for the density of states, spin-polarised): 77 s on 16 vCPUs (Intel Xeon)."]}}